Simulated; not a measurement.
{"formula": "C18H14F6N2", "space_group": "P2_1/c", "property": "electric field gradients and quadrupole couplings", "method": {"name": "r²SCAN+rVV10", "program": "dft", "known_error": "In our tests on 74 crystals, 83 quadrupole couplings of various elements lay typically 10% from the measured ones, and within 25% four times in five, though small ones can be far off."}, "notes": ["The gradients are for atoms at rest. Vzz is the tensor's principal value of largest size. A coupling is the size of eQVzz/h, for the isotope's tabulated quadrupole moment Q (Stone, IAEA, INDC(NDS)-0833, 2021). A site's number counts its element's sites in the structure's order.", "Our tests had no ²H, and no ¹⁴N in a molecule. Where water or a CH₃, NH₃ or NH₄ group turns, a measured coupling is an average, and can be far smaller.", "The remaining notes are on the crystal's structure and ground state.", "In a crystal of molecules, the gap in r²SCAN+rVV10 was typically 35 to 45% narrower than by G₀W₀ in our tests."], "caution": "Some of these results are doubtful; see the notes after them.", "values": {"sites": {"C1": {"Vzz_1e21_V_per_m2": 2.34, "asymmetry": 0.33}, "C2": {"Vzz_1e21_V_per_m2": 3.1, "asymmetry": 0.21}, "C3": {"Vzz_1e21_V_per_m2": -1.46, "asymmetry": 0.1}, "C4": {"Vzz_1e21_V_per_m2": 3.43, "asymmetry": 0.04}, "C5": {"Vzz_1e21_V_per_m2": 2.39, "asymmetry": 0.98}, "C6": {"Vzz_1e21_V_per_m2": 2.59, "asymmetry": 0.07}, "C7": {"Vzz_1e21_V_per_m2": -4.16, "asymmetry": 0.04}, "C8": {"Vzz_1e21_V_per_m2": 0.87, "asymmetry": 0.38}, "C9": {"Vzz_1e21_V_per_m2": 3.79, "asymmetry": 0.11}, "H1": {"Vzz_1e21_V_per_m2": 2.85, "asymmetry": 0.07, "isotope": "2H", "quadrupole_coupling_size_MHz": 0.197, "highest_NQR_line_MHz": 0.151}, "H2": {"Vzz_1e21_V_per_m2": 2.89, "asymmetry": 0.06, "isotope": "2H", "quadrupole_coupling_size_MHz": 0.2, "highest_NQR_line_MHz": 0.153}, "H3": {"Vzz_1e21_V_per_m2": 2.8, "asymmetry": 0.05, "isotope": "2H", "quadrupole_coupling_size_MHz": 0.194, "highest_NQR_line_MHz": 0.148}, "H4": {"Vzz_1e21_V_per_m2": 2.9, "asymmetry": 0.07, "isotope": "2H", "quadrupole_coupling_size_MHz": 0.2, "highest_NQR_line_MHz": 0.154}, "H5": {"Vzz_1e21_V_per_m2": 2.86, "asymmetry": 0.04, "isotope": "2H", "quadrupole_coupling_size_MHz": 0.198, "highest_NQR_line_MHz": 0.15}, "H6": {"Vzz_1e21_V_per_m2": 2.84, "asymmetry": 0.03, "isotope": "2H", "quadrupole_coupling_size_MHz": 0.197, "highest_NQR_line_MHz": 0.149}, "H7": {"Vzz_1e21_V_per_m2": 2.79, "asymmetry": 0.03, "isotope": "2H", "quadrupole_coupling_size_MHz": 0.193, "highest_NQR_line_MHz": 0.146}, "N": {"Vzz_1e21_V_per_m2": -8.65, "asymmetry": 0.12, "Vzz_axis": "at 57° to its shortest bond (to C)", "isotope": "14N", "quadrupole_coupling_size_MHz": 4.28, "highest_NQR_line_MHz": 3.34}, "F1": {"Vzz_1e21_V_per_m2": 27.3, "asymmetry": 0.04}, "F2": {"Vzz_1e21_V_per_m2": 27.1, "asymmetry": 0.04}, "F3": {"Vzz_1e21_V_per_m2": 27.2, "asymmetry": 0.03}}}, "structure": {"cell": {"a": 10.092, "b": 7.385, "c": 13.461, "beta": 129.04}, "sites": [["C", "4e", 0.0212, 0.0191, 0.2967], ["C", "4e", 0.0497, 0.722, 0.0677], ["C", "4e", 0.1164, 0.2129, 0.4748], ["C", "4e", 0.1437, 0.5271, 0.244], ["C", "4e", 0.1536, 0.1126, 0.4063], ["C", "4e", 0.1805, 0.6309, 0.1777], ["C", "4e", 0.2581, 0.1933, 0.0952], ["C", "4e", 0.3832, 0.6996, 0.0108], ["C", "4e", 0.416, 0.5162, 0.9847], ["H", "4e", 0.0502, 0.5587, 0.7441], ["H", "4e", 0.0753, 0.7002, 0.5133], ["H", "4e", 0.2435, 0.05, 0.8277], ["H", "4e", 0.3096, 0.6387, 0.2104], ["H", "4e", 0.2512, 0.7151, -0.0286], ["H", "4e", 0.4157, 0.6965, 0.4719], ["H", "4e", 0.467, 0.7221, 0.1139], ["N", "4e", 0.3162, 0.1205, 0.4422], ["F", "4e", 0.209, 0.125, 0.1602], ["F", "4e", 0.3237, 0.0528, 0.0738], ["F", "4e", 0.3913, 0.3052, 0.177]], "relaxed_in": "r²SCAN+rVV10", "starting_structure": "a measured one from the Crystallography Open Database"}, "ground_state": {"method": "r²SCAN+rVV10", "program": "dft", "energy_above_hull_meV_per_atom": 297, "magnetic_order": "none"}, "notes_on_the_results": {"notes": ["Among the atoms of N, Vzz lies along 2 different directions.", "By Löwdin's projections, N's p orbital along the axis of Vzz holds 1.58 electrons, and the two across it 1.16 each on average. These counts move charge from anions to cations, so they compare only between sites with like neighbours, and to about 0.03 electron. In our tests such counts followed large changes of a gradient, but not always those of about 10%.", "Where the asymmetry is near 1, Vzz's sign and axis say little.", "The remaining notes are on the crystal's structure and ground state.", "Its volume ends 11% smaller and its cell's c ends 6% shorter than in the measured structure from which it began. The calculation leaves out thermal and zero-point expansion."]}, "run_times": {"this_property": ["r²SCAN+rVV10 single point with electric field gradients (80 atoms, 54 k-points): 28 s on 16 vCPUs (Intel Xeon).", "r²SCAN+rVV10 single point (80 atoms, 54 k-points): 53 s on 16 vCPUs (Intel Xeon).", "Together these used 22 vCPU-minutes."]}}